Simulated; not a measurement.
{"formula": "RbIn2UBr6", "space_group": "R3", "property": "magnetic ground state among collinear orders", "method": {"name": "r²SCAN+U (U = 1 eV on uranium)", "program": "dft", "known_error": "On oxides and halides of Ce and uranium we have tested it on only two measured magnets, which are too few to give its error."}, "notes": ["The moments are spins alone, and a site's is that within a sphere whose radius is about 0.4 of its atom's shortest bond.", "The values with spin–orbit coupling rest on a further run, with no atom moved and the spins started along c. All the others leave it out. A small change in an actinide's spin doesn't show that the coupling matters little.", "The moments on uranium are the spins alone, without the orbital moment, which opposes the spin and is usually as large or larger. The real moments on uranium, and their order, may be quite different, or they may vanish.", "In our tests on UO₂, CeO₂ and CeF₃, the gap in r²SCAN+U was about 1 to 3 eV too narrow (against the measured gaps in Chen and Kaltsoyannis, J. Phys. Chem. C 126, 11426, 2022; Lukens et al., Chemical Science, 2023; and Itoh et al., Journal of Luminescence, 2009).", "With spin–orbit coupling a gap in r²SCAN+U is usually too narrow, so it needn't be nearer the real one than the gap without."], "caution": "Some of these results are doubtful; see the notes after them.", "structure": {"cell": {"a": 8.321, "c": 20.611}, "sites": [["Rb", "3a", 0, 0, 0], ["In", "3a", 0, 0, 0.2093], ["In", "3a", 0, 0, 0.7209], ["U", "3a", 0, 0, 0.5149], ["Br", "9b", 0.0606, 0.718, 0.1095], ["Br", "9b", 0.0699, 0.3915, 0.2747]], "relaxed_in": "r²SCAN+U (U = 1 eV on uranium)", "starting_structure": "a calculated one from the Alexandria database"}, "values": {"magnetic_order": "ferromagnetic", "kind_of_order_is_decided_in_this_method": false, "net_moment_μB_per_formula_unit": 3.0, "magnetisation_T": 0.085, "site_moments_μB": {"U": 2.78}, "with_spin_orbit": {"sizes_of_spin_moments_μB": {"U": 2.68}, "net_spin_moment_μB_per_formula_unit": 2.9}, "without_it_on_the_same_k_points": {"sizes_of_spin_moments_μB": {"U": 2.78}, "net_spin_moment_μB_per_formula_unit": 3.0}, "list_of_orders": [{"order": "parallel spins", "energy_meV_per_magnetic_atom": 0}, {"order": "spins opposed in none of the U–U pairs at 8.32 Å and all at 8.38 Å", "energy_meV_per_magnetic_atom": 0.1}, {"order": "spins opposed in 2/3 of the U–U pairs at 8.32 Å and 1/3 at 8.38 Å", "energy_meV_per_magnetic_atom": 0.1}, {"order": "spins opposed in 2/3 of the U–U pairs at 8.32 Å and 2/3 at 8.38 Å", "energy_meV_per_magnetic_atom": 0.1}]}, "ground_state": {"method": "r²SCAN+U", "program": "dft", "energy_above_hull_meV_per_atom": 44}, "notes_on_the_results": {"notes": ["By their coarse meshes of k-points, the list's energies can be several meV off.", "The magnetic order is undecided, since the lowest states are too close to rank with confidence. One of them has opposed spins and no net moment, and the values are for another. The spins lie 8.3 Å or more apart and hardly couple, so they would be paramagnetic at all but the lowest temperatures.", "This is the lowest state found from five collinear starts. The list's distances and energies, per U, are from rougher runs with fewer k-points, on the structure relaxed from parallel spins. With the full k-points, and relaxed only where that promised a gain, the best other state lies 0.1 meV per U higher. In the rougher runs, an opposed order at +0.1 meV per U has a gap in r²SCAN+U that is 0.07 eV wider than parallel spins'. The list leaves out the state without moments, which lies at +2856.", "The electrons with a U may settle in several states, and this is the lowest that a search found in this cell."]}}